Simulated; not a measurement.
{"formula": "GdMgAu", "space_group": "P-62m", "property": "plasma frequency and Fermi velocity", "method": {"name": "r²SCAN", "program": "The DFT code and BoltzTraP2 26.3.1", "known_error": "In our tests on 28 metals, its plasma frequencies missed the measured ones by 13% in the median and were mostly too high, most of all in the magnets Fe and FeSn, at 1.7 and 2.6 times the measured."}, "notes": ["BoltzTraP2 interpolated the bands from 8222 irreducible k-points. The sums over the Fermi surface are at 300 K, without spin–orbit coupling, averaged over magnetic domains. The plasma frequency is Drude's, unscreened. All electrons are taken to have one mean free path λ, which isn't calculated. Correlations that make electrons heavier are left out.", "These are the figures of the magnetic order that is given, and can change much with that order.", "The remaining notes are on the crystal's structure and ground state.", "r²SCAN can choose the wrong magnetic order in a metal."], "caution": "The crystal's structure or ground state is in some doubt; see the notes after the results.", "values": {"plasma_frequency_eV": 2.12, "rms_fermi_velocity_1e5_m_per_s": 2.42, "resistivity_times_mean_free_path_1e-16_ohm_m2": 30.7, "lowest_plasma_frequency_eV": 1.99, "highest_plasma_frequency_eV": 2.35, "resistivity_times_mean_free_path_along_best_axis_1e-16_ohm_m2": 24.8, "resistivity_times_mean_free_path_along_worst_axis_1e-16_ohm_m2": 35.0}, "structure": {"cell": {"a": 7.561, "c": 4.193}, "sites": [["Gd", "3f", 0.413, 0, 0], ["Mg", "3g", 0.7575, 0, 0.5], ["Au", "1a", 0, 0, 0], ["Au", "2d", "1/3", "2/3", 0.5]], "relaxed_in": "r²SCAN", "starting_structure": "a measured one from the Crystallography Open Database"}, "ground_state": {"method": "r²SCAN", "program": "dft", "energy_above_hull_meV_per_atom": 0, "magnetic_order": "antiferromagnetic", "kind_of_order_is_decided_in_this_method": false}, "notes_on_the_results": {"notes": ["The plasma frequency is 1.99 eV in the ab plane and 2.35 along c, with a root mean square of 2.12. On their own k-mesh, these sums have 0.67 states per eV and atom at the Fermi level.", "The resistivity times λ is 35.0 × 10⁻¹⁶ Ω m² in the ab plane and 24.8 along c, with a harmonic mean of 30.7.", "The remaining notes are on the crystal's structure and ground state.", "The magnetic order is undecided, since the lowest states are too close to rank with confidence.", "A non-collinear magnetic order, of which none was calculated, is likely to be lower.", "In its magnetic order, a distortion strains the crystal by up to 0.3% and shifts atoms by up to 0.02 Å, which is averaged out in the structure that is given."]}, "run_times": {"this_property": ["r²SCAN single point with band energies, 32 runs (18 atoms, 288 k-points, spin-polarised): from 2.5 min (bands at 56 k-points) to 9.9 min (bands at 514 k-points) on 16 vCPUs (AMD EPYC), summing to 3.5 h.", "BoltzTraP2, band interpolation and Boltzmann transport, 5 runs (18 atoms, 20 bands): from 3 s (56 irreducible k-points) to 53 s (2,857 irreducible k-points) on 4 vCPUs, summing to 72 s.", "BoltzTraP2, band interpolation and Boltzmann transport (18 atoms, 20 bands, 8,222 irreducible k-points): 3.2 min on 32 vCPUs (AMD EPYC).", "Together these used 57 vCPU-hours."]}}